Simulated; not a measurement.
{"formula": "Ba2CdTe2F2", "space_group": "P-4m2", "property": "orbital make-up of the electronic states", "method": {"name": "r²SCAN+rVV10, with Löwdin's projections of the states", "program": "our DFT code", "known_error": "In our tests on 61 crystals, our DFT code and VASP agreed within 0.05 eV on a centre and 1 point on a share nine times in ten, but another choice of orbitals often changes a share by 10 to 60% of itself, and typically moves a centre by 0.1 eV, or by 0.3 for an early metal's d and 0.7 for a metal's p."}, "notes": ["Our DFT code projects the states on free atoms' orbitals, made orthogonal by Löwdin's method, and our own script averages over energy, so counts and shares are approximate.", "A shell's centre is the mean energy of the middle 80% of its filled states, over all its element's atoms, and its marks are the means around their 10% and 90% points. Its count includes its share of the bonds, so a formally empty shell has one too.", "What a shell has below the lowest energy that is counted, as in the 2s bands of N, O and F, is left out, so its count can be short.", "In our tests against measurement (in arXiv:1505.05245 and arXiv:2007.11150), r²SCAN put the d states of Zn and Cd 1.6 to 3.2 eV too high.", "Energies are from the valence-band top, and states are counted down to −12 eV, or −17 for Ba 5p, Cd 4d and Te 5s. A shell may have gaps between its marks, so its centre is a mean and needn't be a level. Weight in a distant band can pull a mark far out, and the centre too.", "The shares of the highest filled and the lowest empty state are means over any states that are degenerate with them. Those within 0.3 eV can differ, since a flatter band nearby can outweigh that state.", "The empty d shell of Ba is projected on for the shares, and not for the counts.", "The d shell of Ba is wide enough to take in part of the neighbours' states, so its weight in the filled states can be too high.", "These states are calculated without spin–orbit coupling, which would split Ba 5p and Te 5p.", "The remaining notes are on the crystal's structure and ground state.", "The gap in r²SCAN+rVV10 is typically 20 to 30% too narrow, by our tests.", "With spin–orbit coupling a gap in r²SCAN+rVV10 is usually too narrow, so it needn't be nearer the real one than the gap without."], "caution": "Some of these results are doubtful; see the notes after them.", "values": {"filled_shells": {"Ba 5p": {"electrons_per_atom": 6.0, "centre_eV": -12.52, "lower_mark_eV": -12.8, "upper_mark_eV": -11.6}, "Cd 4d": {"electrons_per_atom": 10.0, "centre_eV": -8.21, "lower_mark_eV": -8.7, "upper_mark_eV": -8.0}, "Te 5s": {"electrons_per_atom": 1.9, "centre_eV": -10.1, "lower_mark_eV": -10.7, "upper_mark_eV": -8.1}, "Te 5p": {"electrons_per_atom": 5.2, "centre_eV": -1.37, "lower_mark_eV": -3.3, "upper_mark_eV": -0.4}, "F 2p": {"electrons_per_atom": 5.7, "centre_eV": -4.98, "lower_mark_eV": -5.2, "upper_mark_eV": -4.6}}, "shares_within_0.3_eV_of_the_valence_band_top_percent": {"Te 5p": 87, "Ba 5d": 9, "Cd 4d": 1, "F 2p": 1, "the rest": 2}, "shares_within_0.3_eV_of_the_conduction_band_bottom_percent": {"Ba 5d": 19, "Te 5p": 16, "Te 5s": 13, "F 2p": 1, "the rest": 51}, "shares_of_the_highest_filled_state_percent": {"Te 5p": 89, "Ba 5d": 7, "Cd 4d": 2, "F 2p": 1, "the rest": 2}, "shares_of_the_lowest_empty_state_percent": {"Ba 5d": 16, "Te 5s": 15, "Te 5p": 15, "the rest": 53}}, "structure": {"cell": {"a": 4.494, "c": 9.688}, "sites": [["Ba", "2g", 0, 0.5, 0.3542], ["Cd", "1a", 0, 0, 0], ["Te", "2g", 0, 0.5, 0.82], ["F", "1c", 0.5, 0.5, 0.5], ["F", "1d", 0, 0, 0.5]], "relaxed_in": "r²SCAN+rVV10", "starting_structure": "a calculated one from the Open Quantum Materials Database"}, "ground_state": {"method": "r²SCAN+rVV10", "program": "our DFT code", "energy_above_hull_meV_per_atom": 0, "magnetic_order": "none"}, "notes_on_the_results": {"notes": ["The highest energy at which Ba 5p holds most of the states is −12.27 eV, and the next band begins 1.75 eV above that.", "The rest of the states lies in shells that aren't named, such as most elements' outer s, or in no orbital, as between the atoms. At the conduction-band bottom it is so large that the named shells are a poor description. Most metals' empty p shells aren't projected on, so their neighbours' counts and shares take in part of that weight."]}, "run_times": {"this_property": ["Our DFT code, r²SCAN+rVV10 single point with density of states, 2 runs (7 atoms, 108 k-points, 1,014-point k-mesh for the density of states): 30 to 37 s each on 16 vCPUs (Intel Xeon).", "Of these, the runs added for the analysis of the shells (methods run: r²SCAN+rVV10) used 9.9 vCPU-minutes.", "Of these, the runs added for the analysis of the band edges (methods run: r²SCAN+rVV10) used 8.0 vCPU-minutes.", "A calculation may also rest on runs that weren't added for it."]}}